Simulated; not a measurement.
{"formula": "K6PdF12", "space_group": "R-3", "property": "magnetic ground state among collinear orders", "method": {"name": "r²SCAN", "program": "dft", "known_error": "On oxides and halides that come out as metals without a U in our tests, it told rightly whether a magnet has a net moment or is an antiferromagnet in 25 of 44, and gave moments to 32 of 38 that have no magnetic order. Its competing phases and elements may have used any of our builds. Put on one zero, their energies agreed within 0.13 meV per atom in nine of ten, but about one magnetic run in fifty ended in another state."}, "notes": ["The moments are spins alone, and a site's is that within a sphere whose radius is about 0.4 of its atom's shortest bond.", "A label such as F2 counts that element's sites, in the structure's order.", "Without a U, r²SCAN can turn an insulating oxide or halide with moments into a metal.", "r²SCAN can give a metal moments that are too large, or that the real one lacks, and can choose the wrong order."], "caution": "Some of these results are doubtful; see the notes after them.", "structure": {"cell": {"a": 10.898, "c": 10.436}, "sites": [["K", "18f", 0.07, 0.478, 0.3189], ["Pd", "3a", 0, 0, 0], ["F", "18f", 0.0435, 0.1636, 0.8978], ["F", "18f", 0.0736, 0.2547, 0.4]], "relaxed_in": "r²SCAN", "starting_structure": "a calculated one from the Alexandria database"}, "values": {"magnetic_order": "ferromagnetic", "kind_of_order_is_decided_in_this_method": false, "net_moment_μB_per_formula_unit": 2.0, "magnetisation_T": 0.065, "site_moments_μB": {"F2": 0.34}, "spin_polarisation_at_fermi_level_percent": -100, "whole_band_gap_of_the_insulating_spin_eV": 2.94, "list_of_orders": [{"order": "parallel spins", "energy_meV_per_magnetic_atom": 0}, {"order": "spins opposed in 1/3 of the F2–F2 pairs at 3.24 Å", "energy_meV_per_magnetic_atom": 2.6}, {"order": "spins opposed in 2/3 of the F2–F2 pairs at 3.24 Å", "energy_meV_per_magnetic_atom": 4.7}, {"order": "spins opposed in all of the F2–F2 pairs at 3.24 Å", "energy_meV_per_magnetic_atom": 6.0}]}, "ground_state": {"method": "r²SCAN", "program": "dft", "energy_above_hull_meV_per_atom": 66}, "notes_on_the_results": {"notes": ["By their coarse meshes of k-points, the list's energies can be several meV off.", "The polarisation is averaged over about 0.1 eV, and is negative since it favours the minority spin.", "The magnetic order is undecided, since the lowest states are too close to rank with confidence. One of them has opposed spins and no net moment, and the values are for another.", "This is the lowest state found from 12 collinear starts. The list's distances and energies, per magnetic atom, are from rougher runs with fewer k-points, on the structure relaxed from parallel spins. With the full k-points, and relaxed only where that promised a gain, the best other state lies 2.6 meV per magnetic atom higher. The list leaves out the state without moments, which lies at +135. The atoms that count as magnetic here are half of the F.", "The ground state's Fermi level lies less than 0.1 eV above a gap of about 1.0 eV, with 1 electron between them for every 19 atoms, and less than 0.1 eV below a gap of about 1.8 eV, with 2 holes between them for every 19 atoms. It is a half-metal, with its gap in the majority spin."]}}